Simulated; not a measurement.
{"series": "W((CH3)3CN)2(CH3NCH2)(N(CH3)2)* → W((CH3)3CN)2(N(CH3)2)* + CH3NCH2*, on the clean faces of conductors", "what_changes": "the face", "about": "These values are gathered from the members' own records, and the series may have further members that aren't given here. A pair of members is compared in the methods that have both. The methods disagree on it if two put it in opposite orders, each by more than any stated margin, and it's otherwise too close to tell if one is within that margin. Signs are counted likewise. A percentage is null where the mean size is within the margin. Agreement between methods doesn't show that they're right.", "quantities": [{"quantity": "the reaction's energy, in eV", "methods_and_checks": ["Plane-wave PAW DFT. rev-vdW-DF2 made the structures and vibrations, from starts that learned potentials proposed, and r²SCAN+rVV10, optB88-vdW and RPBE are single points on those structures. optB88-vdW is close kin to rev-vdW-DF2, so their agreement shows little, and RPBE has no dispersion, so it binds large fragments too weakly. A star marks what is adsorbed. Each fragment is alone in its cell on a clean face, where a film that grows is crowded and rough. Energies are electronic, with no zero-point energy unless they say so. Against 9 binding energies of H, O and small molecules on Ru, Rh and Ir, derived from measurements, the mean absolute error was 0.33 eV (29% of the mean size) in rev-vdW-DF2, 0.49 (43%) in r²SCAN+rVV10, 0.33 (29%) in optB88-vdW and 0.29 (25%) in RPBE. In rev-vdW-DF2, all of them were too strong. RPBE's error is mostly that of NH₃ and two alkanes, which it binds too weakly or not at all. In rev-vdW-DF2, 7 differences between them of over 0.2 eV (0.61 on average) were 25% off, and 100% had the right sign. So rev-vdW-DF2 missed our pass mark (0.2 eV and 25%, with differences under 50% off and 85% right in sign). Trends between faces are barely tested. No measured case had a halogen, a precursor or a large ligand, or was on Mo or a compound. In all 26 whole reactions that were checked against tabulated enthalpies (of metal halides, carbonyls and RuO₄), all four methods put the way from the gaseous precursor to the film too far uphill, by a mean 1.6 to 1.9 eV a molecule (47% to 57% of the mean size). Their spread doesn't show this error, and how it's shared among the steps is unknown."], "members": [{"member": "W(110)", "rev-vdW-DF2": -0.83, "r²SCAN+rVV10": -0.97, "optB88-vdW": -0.74, "RPBE": -1.24}, {"member": "tetragonal WSi₂(112)", "note": "CH3NCH2* moves an atom of the slab by 1.35 Å, so it doesn't simply lie on the face as that was cut.", "rev-vdW-DF2": -0.85, "r²SCAN+rVV10": -0.84, "optB88-vdW": -0.82, "RPBE": -1.08}], "agreement": {"margin": 0.05, "all methods but RPBE": {"on_each_member's_sign": {"agree": 2, "disagree": 0}, "on_each_pair's_order": {"agree": 0, "disagree": 1}}, "all methods": {"on_each_member's_sign": {"agree": 2, "disagree": 0}, "on_each_pair's_order": {"agree": 0, "disagree": 1}}, "r²SCAN+rVV10 against rev-vdW-DF2": {"on_each_member's_sign": {"agree": 2, "disagree": 0}, "on_each_pair's_order": {"agree": 0, "disagree": 0, "too_close_to_tell": 1}, "mean_difference": -0.065, "mean_absolute_difference_as_percent_of_the_mean_size": 8.9, "mean_absolute_difference_in_changes_between_members_as_percent_of_their_mean_size": null}, "optB88-vdW against rev-vdW-DF2": {"on_each_member's_sign": {"agree": 2, "disagree": 0}, "on_each_pair's_order": {"agree": 0, "disagree": 0, "too_close_to_tell": 1}, "mean_difference": 0.06, "mean_absolute_difference_as_percent_of_the_mean_size": 7.1, "mean_absolute_difference_in_changes_between_members_as_percent_of_their_mean_size": null}, "RPBE against rev-vdW-DF2": {"on_each_member's_sign": {"agree": 2, "disagree": 0}, "on_each_pair's_order": {"agree": 0, "disagree": 0, "too_close_to_tell": 1}, "mean_difference": -0.32, "mean_absolute_difference_as_percent_of_the_mean_size": 38.1, "mean_absolute_difference_in_changes_between_members_as_percent_of_their_mean_size": null}}}, {"quantity": "the barrier, as the rise from the reactants to the highest of them, the top and the products, in eV", "methods_and_checks": ["Plane-wave PAW DFT. rev-vdW-DF2 made the structures and vibrations, from starts that learned potentials proposed, and r²SCAN+rVV10, optB88-vdW and RPBE are single points on those structures. optB88-vdW is close kin to rev-vdW-DF2, so their agreement shows little, and RPBE has no dispersion, so it binds large fragments too weakly. A star marks what is adsorbed. Each fragment is alone in its cell on a clean face, where a film that grows is crowded and rough. Energies are electronic, with no zero-point energy unless they say so. Against 15 barriers of small molecules on Ru, Rh, Ir and NiAl, derived from measurements (three are those of functionals that match molecular beams, one of them RPBE), the mean absolute error was 0.41 eV (46% of the mean size) in rev-vdW-DF2, 0.50 (55%) in r²SCAN+rVV10, 0.35 (39%) in optB88-vdW and 0.16 (18%) in RPBE. On average rev-vdW-DF2 put the 7 from the gas 0.56 eV (77%) too low, the 5 splittings on the surface 0.29 eV (31%) too low and the 3 recombinations 0.28 eV (22%) too high. In rev-vdW-DF2, 29 differences between them of over 0.2 eV (0.87 on average) were 58% off, and 86% had the right sign. So rev-vdW-DF2 missed our pass mark (0.2 eV and 25%, with differences under 50% off and 85% right in sign). RPBE met it. Trends between faces are barely tested. No measured case had a halogen, a precursor or a large ligand, or was on Mo or a silicide. In all 26 whole reactions that were checked against tabulated enthalpies (of metal halides, carbonyls and RuO₄), all four methods put the way from the gaseous precursor to the film too far uphill, by a mean 1.6 to 1.9 eV a molecule (47% to 57% of the mean size). Their spread doesn't show this error, and how it's shared among the steps is unknown."], "members": [{"member": "W(110)", "rev-vdW-DF2": 0.36, "r²SCAN+rVV10": 0.41, "optB88-vdW": 0.37, "RPBE": 0.2}, {"member": "tetragonal WSi₂(112)", "note": "CH3NCH2* moves an atom of the slab by 1.35 Å, so it doesn't simply lie on the face as that was cut. ", "rev-vdW-DF2": 0.46, "r²SCAN+rVV10": 0.54, "optB88-vdW": 0.4, "RPBE": 0.38}], "agreement": {"margin": 0.05, "all methods but RPBE": {"on_each_member's_sign": {"agree": 2, "disagree": 0}, "on_each_pair's_order": {"agree": 0, "disagree": 0, "too_close_to_tell": 1}}, "all methods": {"on_each_member's_sign": {"agree": 2, "disagree": 0}, "on_each_pair's_order": {"agree": 0, "disagree": 0, "too_close_to_tell": 1}}, "r²SCAN+rVV10 against rev-vdW-DF2": {"on_each_member's_sign": {"agree": 2, "disagree": 0}, "on_each_pair's_order": {"agree": 1, "disagree": 0}, "mean_difference": 0.065, "mean_absolute_difference_as_percent_of_the_mean_size": 15.9, "mean_absolute_difference_in_changes_between_members_as_percent_of_their_mean_size": 30.0}, "optB88-vdW against rev-vdW-DF2": {"on_each_member's_sign": {"agree": 2, "disagree": 0}, "on_each_pair's_order": {"agree": 0, "disagree": 0, "too_close_to_tell": 1}, "mean_difference": -0.025, "mean_absolute_difference_as_percent_of_the_mean_size": 8.5, "mean_absolute_difference_in_changes_between_members_as_percent_of_their_mean_size": 70.0}, "RPBE against rev-vdW-DF2": {"on_each_member's_sign": {"agree": 2, "disagree": 0}, "on_each_pair's_order": {"agree": 1, "disagree": 0}, "mean_difference": -0.12, "mean_absolute_difference_as_percent_of_the_mean_size": 29.3, "mean_absolute_difference_in_changes_between_members_as_percent_of_their_mean_size": 80.0}}}]}